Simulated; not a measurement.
{"formula": "Y8AsP4S3", "space_group": "R-3m", "property": "electric field gradients and quadrupole couplings", "method": {"name": "r²SCAN", "program": "dft", "known_error": "In our tests on 74 crystals, 83 quadrupole couplings of various elements lay typically 10% from the measured ones, and within 25% four times in five, though small ones can be far off."}, "notes": ["The gradients are for atoms at rest. Vzz is the tensor's principal value of largest size. A coupling is the size of eQVzz/h, for the isotope's tabulated quadrupole moment Q (Stone, IAEA, INDC(NDS)-0833, 2021). A site's number counts its element's sites in the structure's order."], "caution": "Some of these results are doubtful; see the notes after them.", "structure": {"cell": {"a": 7.98, "c": 19.579}, "sites": [["Y", "6c", 0, 0, 0.2469], ["Y", "18h", 0.1668, 0.8332, 0.5807], ["As", "3a", 0, 0, 0], ["P", "3b", 0, 0, 0.5], ["P", "9d", 0.5, 0, 0.5], ["S", "9e", 0.5, 0, 0]], "relaxed_in": "r²SCAN", "starting_structure": "a calculated one from the Alexandria database"}, "values": {"sites": {"Y1": {"Vzz_1e21_V_per_m2": 0.54, "asymmetry": 0.0}, "Y2": {"Vzz_1e21_V_per_m2": -3.39, "asymmetry": 0.13}, "As": {"Vzz_1e21_V_per_m2": -1.17, "asymmetry": 0.0, "Vzz_axis": "along c", "isotope": "75As", "quadrupole_coupling_size_MHz": 8.81, "highest_NQR_line_MHz": 4.41}, "P1": {"Vzz_1e21_V_per_m2": 0.57, "asymmetry": 0.0}, "P2": {"Vzz_1e21_V_per_m2": 0.43, "asymmetry": 0.83}, "S": {"Vzz_1e21_V_per_m2": 0.79, "asymmetry": 0.11, "isotope": "33S", "quadrupole_coupling_size_MHz": 1.32, "highest_NQR_line_MHz": 0.662}}}, "ground_state": {"method": "r²SCAN", "program": "dft", "energy_above_hull_meV_per_atom": 2, "magnetic_order": "none"}, "notes_on_the_results": {"notes": ["By Löwdin's projections, As's p orbital along the axis of Vzz holds 1.36 electrons, and the two across it 1.37 each on average. These counts move charge from anions to cations, so they compare only between sites with like neighbours, and to about 0.03 electron. In our tests an imbalance of under 0.2 electron followed the gradient poorly.", "At Y1, Y2, P1, P2 and S, a coarser mesh of k-points may change the gradient by up to a quarter, or by 0.04 × 10²¹ V/m² where it is small.", "Where the asymmetry is near 1, Vzz's sign and axis say little."]}, "run_times": {"this_property": ["r²SCAN single point with electric field gradients, 2 runs (16 atoms): 10 s (8×8×8 k-mesh) and 11 s (320 k-points) on 16 vCPUs (AMD EPYC).", "r²SCAN single point (16 atoms, 700 k-points): 21 s on 16 vCPUs (AMD EPYC).", "Together these used 11 vCPU-minutes."]}}